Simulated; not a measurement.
{"formula": "VWP2", "space_group": "Pmc2_1", "property": "relaxed structure and formation energy", "method": {"name": "r²SCAN", "program": "our DFT code", "known_error": "On magnetic metals in our tests, it missed measured formation enthalpies by 0.08 eV per atom and volumes by 2% on average. Its competing phases and elements may have used any of our builds. Put on one zero, their energies agreed within 0.13 meV per atom in nine of ten, but about one magnetic run in fifty ended in another state."}, "notes": ["A learned potential took the relaxation's first steps, and DFT finished it. No distortion of lower symmetry was looked for, except any that an order of spins or orbitals brings, so the crystal may be unstable against one.", "The values with spin–orbit coupling rest on a further run, with no atom moved and the spins started along c. All the others leave it out. In our tests on six compounds, our DFT code and VASP differed by 0.01 eV per atom on average in the coupling's effect on the formation energy.", "The hull is built from a list of measured and predicted phases of these elements, in the same method. Most of those were relaxed by a learned potential and then loosely by DFT, which in a few left the potential's cell as it was.", "In our tests the cohesive energies of 22 transition metals missed by 0.4 eV per atom on average, and a compound carries its elements' errors in proportion.", "The states at the Fermi level are averaged over about 0.1 eV.", "A label such as P1 counts that element's sites, in the structure's order.", "The formation energy is relative to bcc V, bcc W and black P (measured enthalpies usually start from red P or else from white P, which lies higher)."], "caution": "Some of these results are doubtful; see the notes after them.", "values": {"formation_energy_eV_per_atom": -0.656, "energy_above_hull_meV_per_atom": 52, "cohesive_energy_eV_per_atom": 5.51, "band_gap_eV": 0.0, "states_at_fermi_level_per_eV_per_atom": 0.49, "unenhanced_sommerfeld_coefficient_mJ_per_K2_per_mol_of_atoms": 1.15, "density_g_per_cm3": 8.81, "volume_Å3_per_atom": 13.99, "magnetic_order": "antiferromagnetic", "kind_of_order_is_decided_in_this_method": false, "net_moment_μB_per_formula_unit": 0.0, "formation_energy_with_spin_orbit_eV_per_atom": -0.644, "band_gap_with_spin_orbit_eV": 0.0, "states_at_fermi_level_with_spin_orbit_per_eV_per_atom": 0.5, "dimensions_of_bonding": 3, "is_polar": true, "nearest_neighbours_Å": {"V–P": 2.36, "W–P": 2.41}, "neighbours": {"V": "6 P at 2.36 to 2.50 Å, 2 W at 2.83 Å and 4 V (2 at 2.90 and 2 at 3.24 Å) [VP₆ octahedron, angles 69 to 110°]", "W": "6 P at 2.41 to 2.59 Å, 2 V at 2.83 Å and 4 W (2 at 2.90 and 2 at 3.24 Å) [WP₆ octahedron, angles 67 to 107°]", "P1": "2 V at 2.36 and 2.50 Å, 4 W (2 at 2.48 and 2 at 2.50 Å) and 2 P at 2.79 Å", "P2": "2 W at 2.41 and 2.59 Å, 4 V (2 at 2.44 and 2 at 2.45 Å) and 2 P at 2.79 Å"}, "lowest_mixture_of_other_formulas": [{"formula": "V5W3P8", "space_group": "Imm2", "share_of_atoms": 0.8, "formation_energy_eV_per_atom": -0.754, "structure_is_from": "our own calculations"}, {"formula": "WP", "space_group": "P-6m2", "share_of_atoms": 0.2, "formation_energy_eV_per_atom": -0.426, "structure_is_by_analogy": true}], "energy_above_that_mixture_meV_per_atom": 33}, "structure": {"cell": {"a": 3.236, "b": 6.169, "c": 5.607}, "sites": [["V", "2a", 0, 0.0616, 0], ["W", "2b", 0.5, 0.4383, 0.0166], ["P", "2a", 0, 0.3099, 0.3202], ["P", "2b", 0.5, 0.1755, 0.6981]], "relaxed_in": "r²SCAN", "before_relaxation": {"source": "a guess, made by putting other elements into another crystal's structure, and relaxing or resizing it with learned potentials", "space_group": "Pmc2_1", "cell": {"a": 3.229, "b": 6.135, "c": 5.67}, "sites": [["V", "2a", 0, 0.0612, 0], ["W", "2b", 0.5, 0.4369, 0.0167], ["P", "2a", 0, 0.3124, 0.3173], ["P", "2b", 0.5, 0.1736, 0.7008]]}}, "notes_on_the_results": {"notes": ["Through its 6 P, V shares faces with 2 V, edges with 2 V and 4 W, and corners with 4 V (V–P–V 125°) and 8 W. Through its 6 P, W shares faces with 2 W, edges with 4 V and 2 W, and corners with 8 V and 4 W (W–P–W 122°).", "The crystal lies 52 meV per atom above another structure of this formula, one from our own calculations in space group P6_3/mmc. That structure has a formation energy of −0.708 eV per atom and 13.9 Å³ per atom, and is listed with 8 atoms in its primitive cell. On its own mesh of k-points, that structure's gap is zero in r²SCAN (a full calculation may find another magnetic order, and a gap that differs by about 1 eV).", "The relaxed crystal is itself among the listed phases, one built by analogy with a form of VCrP₂.", "The magnetic order is undecided, since the lowest states are too close to rank with confidence. DFT often gives a metal weak moments that the real one lacks, so this one's may not be real."]}, "run_times": {"relaxation_and_ground_state": ["The learned potential PET-OMat, first guess at the structure, which DFT may not use (8 atoms): 11 s on 4 vCPUs (AMD EPYC).", "Our DFT code, r²SCAN single point, 13 runs (8 atoms): from 7 s (300 k-points, light settings) to 74 s (378 k-points, spin-polarised, light settings) on 4 vCPUs, summing to 6.2 min.", "Our DFT code, r²SCAN single point, 14 runs (spin-polarised): from 14 s to 61 s (both of those: 16 atoms, 160 k-points, light settings) on 16 vCPUs, summing to 7.8 min.", "Our DFT code, r²SCAN relaxation, 6 runs: from 12 s (8 atoms, 840 k-points, 5 steps) to 56 s (16 atoms, 180 k-points, spin-polarised, 6 steps) on 16 vCPUs, summing to 2.8 min.", "Our DFT code, r²SCAN single point (16 atoms, 160 k-points, spin-polarised, light settings): 2.7 min on 16 vCPUs (Intel Xeon).", "Our DFT code, r²SCAN single point with band energies (16 atoms, 420 k-points, bands at 195 k-points, spin-polarised): 41 s on 16 vCPUs (AMD EPYC).", "Our DFT code, r²SCAN single point with density of states (16 atoms, 5×5×5 k-mesh, 10×10×10 k-mesh for the density of states, spin-polarised): 40 s on 16 vCPUs (Intel Xeon).", "Our DFT code, r²SCAN+SOC single point with density of states (16 atoms, 5×5×5 k-mesh, 10×10×10 k-mesh for the density of states): 67 s on 16 vCPUs (AMD EPYC).", "Together these used 4.6 vCPU-hours."]}}